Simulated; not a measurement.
{"formula": "SrSiO3", "space_group": "C2/c", "property": "thermal expansion", "method": {"name": "the quasi-harmonic approximation to first order (Grüneisen's relation), by finite displacements in r²SCAN", "program": "The DFT code for the forces and stresses, with our own scripts for the phonons and their sums", "known_error": "In our test of r²SCAN on 31 insulators without moments, mostly simple and all bonded in three dimensions, the mean coefficient near 300 K was typically 9% from the measured one, and nine in ten were within 20%, while the seven whose axes were compared, all uniaxial, were typically 1 × 10⁻⁶/K off along an axis and 4 at worst, which a crystal that expands more may exceed."}, "notes": ["The phonons are frozen waves at 2 special wavevectors, in supercells of up to 60 atoms, with the crystal pulled and pushed by up to 0.8%.", "The modes and the stiffness are kept as at 0 K, so above 300 K a real crystal's coefficient usually rises further than these do.", "The full quasi-harmonic approximation, which lets the crystal soften as it swells, tends to overshoot in insulators. Here the full approximation takes each frequency as a straight line in the strain. In our test on seven cubic crystals, a fifth to a third of its rise over the first-order value came from that simplification.", "The listed modes are at the volume of 0 K, and their Grüneisen parameters are for pressure from all sides. A single mode's is less sure than a group's, above all at a low frequency.", "Left out are defects, melting and other changes of phase, and any anharmonicity beyond the modes' shift with strain.", "A mean coefficient is over the directions, and at one temperature unless a range is named. The bulk moduli are Reuss's bound. Those at 0 and 300 K are the static lattice's at those temperatures' volumes, so they have only the softening that comes from swelling. The modes are grouped by frequency, and their Grüneisen parameters are weighted by heat capacity. Those, the thermal pressures and any compliances are at the volume of 0 K with zero-point motion, and the mean coefficient is the thermal pressure over three times the modulus there.", "Wavevectors q are in the reciprocal axes of the conventional cell.", "The remaining notes are on the crystal's structure and ground state.", "The gap in r²SCAN is typically 20 to 30% too narrow, by our tests."], "values": {"mean_linear_expansion_at_300_K_1e-6_per_K": 10.5, "expansion_by_axis_at_300_K_1e-6_per_K": {"a": 10.5, "b": 11.5, "c": 8.9}, "principal_expansions_at_300_K_1e-6_per_K": [8.8, 11.2, 11.5], "mean_linear_expansion_by_temperature_1e-6_per_K": {"100 K": 6.5, "200 K": 9.4, "300 K": 10.5, "400 K": 11.1, "500 K": 11.5, "700 K": 11.9, "1000 K": 12.1, "1300 K": 12.2}, "mean_linear_expansion_from_300_to_1000_K_1e-6_per_K": 11.7, "fully_quasi_harmonic_expansion_at_300_K_1e-6_per_K": 11.1, "mean_gruneisen_parameter_at_300_K": 1.23, "mean_frequency_by_third_of_the_modes_cm-1": {"lowest": 132, "middle": 333, "highest": 829}, "gruneisen_parameter_by_third_of_the_modes": {"lowest": 1.9, "middle": 0.8, "highest": 0.4}, "part_of_mean_expansion_by_third_of_the_modes_1e-6_per_K": {"lowest": 7.2, "middle": 2.7, "highest": 0.6}, "thermal_pressure_at_300_K_MPa_per_K": 2.4, "zero_point_swelling_percent_of_volume": 0.72, "volume_at_300_K_Å3_per_atom": 15.11, "density_at_300_K_g_per_cm3": 3.6, "static_bulk_modulus_GPa": 78, "bulk_modulus_at_0_K_GPa": 76, "bulk_modulus_at_300_K_GPa": 74, "heat_capacity_at_constant_pressure_at_300_K_J_per_K_mol_atoms": 17.7, "specific_heat_at_300_K_J_per_g_K": 0.541, "calculated_wavevectors": [{"at": "q = (0, 0, 1/2)", "percent_of_zone": 50.0, "modes_as_cm-1_and_gruneisen_parameter": [[61, 1.5], [61, 1.5], [62, 1.4], [62, 1.4], [105, 1.4], [105, 1.4], [116, 2.2], [116, 2.2], [121, 2.3], [121, 2.3], [127, 2.2], [127, 2.2], [128, 2.2], [128, 2.2], [134, 1.9], [134, 1.9], [134, 1.9], [134, 1.9], [141, 2.3], [141, 2.3], [157, 1.4], [157, 1.4], [166, 2.1], [166, 2.1], [169, 2.3], [169, 2.3], [173, 2.22], [173, 2.22], [176, 1.5], [176, 1.5], [192, 1.59], [192, 1.59], [202, 1.77], [202, 1.77], [263, 1.42], [263, 1.42], [276, 1.05], [276, 1.05], [292, 0.49], [292, 0.49], [297, 0.71], [297, 0.71], [319, 0.37], [319, 0.37], [323, 0.81], [323, 0.81], [340, 0.78], [340, 0.78], [352, 0.89], [352, 0.89], [356, 0.8], [356, 0.8], [422, -0.05], [422, -0.05], [424, -0.04], [424, -0.04], [463, 0.13], [463, 0.13], [474, 0.61], [474, 0.61], [496, 0.64], [496, 0.64], [545, 0.06], [545, 0.06], [552, 0.52], [552, 0.52], [564, 0.42], [564, 0.42], [697, 0.35], [697, 0.35], [701, 0.33], [701, 0.33], [900, 0.56], [900, 0.56], [912, 0.41], [912, 0.41], [921, 0.43], [921, 0.43], [965, 0.43], [965, 0.43], [969, 0.43], [969, 0.43], [973, 0.4], [973, 0.4], [1053, 0.48], [1053, 0.48], [1059, 0.52], [1059, 0.52], [1144, 0.49], [1144, 0.49]]}, {"at": "q = (1/2, 1/2, 1/2)", "percent_of_zone": 50.0, "modes_as_cm-1_and_gruneisen_parameter": [[74, 1.2], [80, 0.7], [82, 1.4], [91, 1.5], [93, 0.9], [95, 1.7], [100, 2.2], [104, 1.9], [108, 1.7], [115, 1.5], [119, 2.3], [121, 1.7], [127, 2.0], [130, 2.4], [132, 2.0], [134, 2.0], [143, 1.7], [146, 2.2], [148, 2.4], [151, 2.1], [152, 1.9], [158, 1.9], [160, 2.1], [161, 2.1], [165, 1.9], [177, 1.72], [180, 1.77], [188, 1.85], [188, 1.51], [188, 1.79], [194, 1.56], [195, 1.67], [198, 1.16], [204, 2.69], [208, 1.53], [217, 2.18], [266, 0.77], [270, 0.85], [277, 0.77], [277, 0.92], [283, 0.8], [289, 0.56], [322, 0.7], [327, 0.61], [331, 0.51], [340, 0.69], [343, 0.77], [354, 0.75], [356, 0.86], [366, 0.86], [368, 0.79], [370, 0.87], [429, -0.01], [431, 0.02], [444, 0.04], [445, 0.03], [453, 0.08], [453, 0.08], [476, 0.62], [477, 0.6], [480, 0.62], [488, 0.62], [536, 0.08], [536, 0.03], [547, 0.46], [555, 0.52], [570, 0.45], [570, 0.45], [700, 0.34], [702, 0.32], [709, 0.31], [710, 0.34], [900, 0.56], [900, 0.56], [912, 0.39], [912, 0.45], [917, 0.45], [926, 0.42], [966, 0.43], [969, 0.43], [975, 0.4], [983, 0.42], [987, 0.42], [991, 0.43], [1056, 0.51], [1060, 0.49], [1062, 0.46], [1065, 0.48], [1086, 0.5], [1088, 0.51]]}]}, "measured": ["The measured heat capacity is 17.7 J/(K·mol of atoms), at 298 K (quoted by the CRC Handbook of Chemistry and Physics, 2000).", "Measured on SrSiO3 (Pm-3m): bulk modulus 211 GPa (diamond-anvil cell P-V data).", "Measured: density 3.65 g/cm³ (monoclinic).", "Measured: heat capacity 88.5 J/(mol K) (298 K).", "Measured: heat capacity 21.16 cal/(mol K) (298 K).", "Measured: volume 14.87 Å³/atom (293 K, diffraction).", "Measured: volume 14.92 Å³/atom (293 K, diffraction)."], "structure": {"cell": {"a": 12.346, "b": 7.152, "c": 10.892, "beta": 111.61}, "sites": [["Sr", "4c", 0.25, 0.25, 0], ["Sr", "8f", 0.0869, 0.2404, 0.4991], ["Si", "4e", 0, 0.8316, 0.25], ["Si", "8f", 0.1239, 0.4579, 0.2463], ["O", "4e", 0, 0.3686, 0.25], ["O", "8f", 0.0472, 0.0654, 0.8892], ["O", "8f", 0.1067, 0.3105, 0.7482], ["O", "8f", 0.127, 0.4079, 0.105], ["O", "8f", 0.2224, 0.4059, 0.3846]], "relaxed_in": "r²SCAN", "starting_structure": "a measured one from the Crystallography Open Database"}, "ground_state": {"method": "r²SCAN", "program": "dft", "energy_above_hull_meV_per_atom": 0, "magnetic_order": "none"}, "notes_on_the_results": {"notes": ["As a check, a set that samples the zone more coarsely (one special wavevector, in a supercell of 60 atoms) gives a mean coefficient of 10.6 × 10⁻⁶/K and a mean Grüneisen parameter of 1.25, both at 300 K. In one direction the two sets' coefficients differ by up to 0.4 × 10⁻⁶/K. Both sets were chosen by the learned potentials PET-OMAD and PET-MAD, which give 12.1 and 11.6 × 10⁻⁶/K for the mean coefficient at 300 K, on structures that the potentials relaxed and DFT didn't.", "In the coarser set of wavevectors, the Grüneisen parameters of the groups of modes differ by up to 0.06, and their mean frequencies by up to 1%.", "Modes with a negative Grüneisen parameter cancel under 1% of what the rest adds to the mean coefficient. In the coarser set that share is 0%.", "In so low a symmetry the expansion's principal directions needn't be the cell's axes. That of the lowest coefficient lies at 56° to a, 90° to b and 13° to c, and that of the highest at 90° to a, 0° to b and 90° to c. At the rate that holds at 300 K, β changes by −0.10° for each 1000 K.", "In DFT the crystal has no imaginary mode at the wavevectors that were calculated for these numbers, near the volume that zero-point motion gives it. It is stable throughout the zone in the learned potentials PET-OMAD, PET-MAD and PET-OMat, on structures that the potentials relaxed and DFT didn't.", "A separate calculation of its harmonic spectrum, by frozen waves, found no imaginary mode at its own wavevectors."]}, "run_times": {"this_property": ["The learned potential PET-OMAD, relaxation, and quasi-harmonic phonons in supercells (30-atom unit cell): 3.7 min on 16 vCPUs (Intel Xeon).", "The learned potential PET-MAD, relaxation, and quasi-harmonic phonons in supercells (30-atom unit cell): 5.3 min on 16 vCPUs (Intel Xeon).", "The learned potential PET-OMat, relaxation, and quasi-harmonic phonons in supercells (30-atom unit cell): 3.9 min on 16 vCPUs (Intel Xeon).", "r²SCAN single point, 648 runs: from 13 s (30 atoms, 63 k-points) to 37 s (60 atoms, 16 k-points) on 16 vCPUs, summing to 4.0 h.", "Together these used 67 vCPU-hours."]}}